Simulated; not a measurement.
{"formula": "Sr2Pt6SiP", "space_group": "R-3m", "property": "optical response and colour of a metal", "method": {"name": "r²SCAN", "program": "dft", "known_error": "In our tests on 21 metals, its reflectance near 633 nm missed the measured one by 4 percentage points in the median, but by 19 to 28 in copper, TiN and AuAl₂, and in an earlier test by 38 in VN."}, "notes": ["The spectrum is that of independent particles, without local fields or spin–orbit coupling. The free electrons' damping isn't calculated, but taken as 0.1 eV. The transitions between bands are smeared by 0.1 eV, and their lifetimes, which would smooth peaks and dips, are left out.", "A reflectance is a flat surface's at normal incidence, and the colour is that of its mirror reflection in daylight. They and ε are means over polarisations. The film is free-standing and has that mean ε, and the sunlight is AM1.5G. The sphere is far smaller than the wavelength, and a value for a range is a mean over photon energy.", "The lowest plasmon is taken as the first energy at which ε₁ rises through zero with an ε₂ under 2, or under 5 if that zero is sharp."], "structure": {"cell": {"a": 6.515, "c": 16.121}, "sites": [["Sr", "6c", 0, 0, 0.288], ["Pt", "18h", 0.1395, 0.8605, 0.1134], ["Si", "3a", 0, 0, 0], ["P", "3b", 0, 0, 0.5]], "relaxed_in": "r²SCAN", "starting_structure": "a calculated one from the Alexandria database"}, "values": {"unscreened_plasma_energy_of_free_electrons_eV": 3.66, "least_unscreened_plasma_energy_over_polarisations_eV": 2.34, "polarisation_of_plasmon_and_onset": "across c", "lowest_plasmon_eV": null, "interband_onset_eV": null, "reflectance_percent": {"450 nm": 48, "550 nm": 49, "633 nm": 48, "650 nm": 48}, "permittivity_at_633_nm": {"ε1": 3.5, "ε2": 17}, "interband_ε2": {"0.5 eV": 59, "0.75 eV": 46, "1 eV": 22, "1.25 eV": 12, "1.5 eV": 14, "2 eV": 17, "3 eV": 13, "5 eV": 4.6}, "colour_CIELAB": {"L*": 75, "a*": 0, "b*": 1, "C*": 1}, "sunlight_absorbed_by_an_opaque_piece_percent": 46, "daylight_through_a_10_nm_film_percent": 28, "width_of_hyperbolic_range_eV": 0.0, "absorption_of_a_small_sphere_in_water_um2_per_um3": {"400 to 700 nm": 17, "700 to 1350 nm": 6.8}, "mean_interband_ε2_from_800_to_2500_nm": 28}, "ground_state": {"method": "r²SCAN", "program": "dft", "energy_above_hull_meV_per_atom": 34, "magnetic_order": "none"}, "notes_on_the_results": {"notes": ["The free electrons' plasma energy is 3.66 eV (4.2 across c and 2.3 along c). The plasmon is given for light polarised across c, where the crystal conducts best. That polarisation's ε₁ first rises through zero at 1.78 eV, but with an ε₂ of 14 that is too damped to count as a plasmon. That polarisation has no plasmon up to 24 eV.", "Up to 8 eV, the mean ε₂ of the transitions between bands has a local peak of 17 at 2.0 eV. For light polarised across c, the ε₂ of the transitions between bands is already over 1 at 0.3 eV, the lowest energy that is looked at, so no onset is given.", "At 633 nm, depending on the polarisation, it reflects 47% across c and 50% along c, a contrast of 3 points.", "Between 0.5 and 5 eV, a small sphere of it in water absorbs with its most prominent peak at 4.68 eV, where its cross-section for each volume is 66 μm² per μm³ and ε is 0.09 + 4.6i. The sphere's plasmon needs ε₁ near −3.5 and a small ε₂.", "From 2.16 eV to 3.18 eV, ε₁ is negative for one polarisation and positive for another, and that is the widest of several such stretches. But to count as hyperbolic it has to be larger in size than ε₂ in both, and no such range is 0.05 eV wide. Within that stretch it comes nearest at 2.98 eV, where ε is −2.1 + 12i across c and 2.6 + 15i along c."]}, "run_times": {"this_property": ["r²SCAN single point with independent-particle optics (10 atoms, 7×7×7 k-mesh, 168 bands, k·p interpolation between the k-points): 2.1 min on 4 vCPUs (AMD EPYC)."]}}